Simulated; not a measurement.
{"formula": "Na3NpSn2Se6", "space_group": "C2/m", "property": "Mössbauer parameters", "of": {"nucleus": "237Np"}, "method": {"name": "r²SCAN+rVV10", "program": "dft", "known_error": "In our tests its isomer shifts missed 6 measured ones by 6 mm/s on average, of a range of 92."}, "notes": ["The parameters are for atoms at rest. They are calculated with harder PAW data than usual. Velocities are for the γ ray of 59.54 keV. The coupling is eQVzz, for the ground level's tabulated quadrupole moment Q of +3886 mb (Stone, IAEA, INDC(NDS)-0833, 2021).", "The isomer shift is against NpAl₂, from the density at the nucleus by a straight line that is fitted to the measured shifts of 6 sites. So few sites, of which only one is in a metal, make the known error itself unsure. The one of Np(VI) was missed by 16 mm/s when it was left out of the fit. We haven't compared this nucleus's calculated couplings with measured ones.", "Spin–orbit coupling is left out, which can move the gradients at and beside Np and Sn. In our tests it moved some heavy elements' by next to nothing, and Bi's in Bi₂Se₃ by over half.", "The gradients are those of the magnetic state, whose order, uneven filling of the orbitals or slight distortion can give a site a gradient or an asymmetry that the structure's symmetry forbids.", "The remaining notes are on the crystal's structure and ground state.", "A partly filled 5f shell has several states in r²SCAN, and a calculation can end in one that is up to 0.1 eV per atom above the lowest, with another gap and another ranking of the magnetic orders.", "The ground state's moments on neptunium are the spins alone, without the orbital moments that spin–orbit coupling brings. The real moments on neptunium, and their order, may be quite different, or they may vanish.", "r²SCAN+rVV10 can give a metal moments that are too large, or that the real one lacks, and can choose the wrong order."], "values": {"sites": {"Np": {"isomer_shift_mm_per_s": -2, "quadrupole_coupling_mm_per_s": null}}}, "structure": {"cell": {"a": 7.248, "b": 12.543, "c": 7.198, "beta": 109.61}, "sites": [["Na", "2a", 0, 0, 0], ["Na", "4g", 0, 0.3278, 0], ["Np", "2d", 0, 0.5, 0.5], ["Sn", "4h", 0, 0.1654, 0.5], ["Se", "4i", 0.2548, 0, 0.733], ["Se", "8j", 0.2392, 0.3382, 0.733]], "relaxed_in": "r²SCAN+rVV10", "starting_structure": "a calculated one from the Alexandria database"}, "ground_state": {"method": "r²SCAN+rVV10", "program": "dft", "energy_above_hull_meV_per_atom": 22, "magnetic_order": "antiferromagnetic"}, "notes_on_the_results": {"notes": ["At Np the calculation gives a quadrupole coupling eQVzz of +12.64 mm/s, from Vzz = +6.46 at 56° to its shortest bond (to Se) and η = 0.05, with Vzz in 10²¹ V/m².", "No quadrupole coupling is given as a value, since the f shell may be partly filled, and this calculation can't be relied on for which of its orbitals are filled.", "No hyperfine field is given, since at Np it usually comes mostly from the 5f electrons' orbital moment, which needs spin–orbit coupling.", "The remaining notes are on the crystal's structure and ground state.", "The ground state's Fermi level lies about 0.4 eV below a gap of about 0.3 eV, with 2 holes between them for every 24 atoms. r²SCAN puts the filled 5f levels of neptunium too high and the empty ones too low, which can close a gap."]}, "run_times": {"this_property": ["r²SCAN+rVV10 single point with electric field gradients, 2 runs (24 atoms, spin-polarised, 800 eV cutoff): 21 min (315 k-points) and 29 min (144 k-points) on 32 vCPUs."]}}